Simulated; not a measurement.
{"formula": "GaSb", "space_group": "F-43m", "property": "the optical frequencies, with the atoms that move in each", "method": {"name": "lattice dynamics at Γ, starting from the crystal as relaxed in rev-vdW-DF2", "program": "VASP 6.6.1", "run_in": "rev-vdW-DF2", "as_run": ["VASP calculated the vibrations at Γ from displacements in rev-vdW-DF2, for the relaxed crystal."], "in_general": "The harmonic frequencies at the zone centre of the primitive cell are calculated in the ground state's own method and magnetic order, for a metal or an insulator. They leave out the longitudinal shift, anharmonicity and the rest of the zone, so they can't show that a crystal is stable. Against 15 or more crystals' measurements, r²SCAN's and HSE06's highest frequency was typically 2 or 3% off, more if soft. Our DFT code gives the force constants, or VASP the forces on displaced atoms, from which our own scripts take them. The scripts impose the crystal's symmetry and the acoustic sum rule, and find the modes."}, "notes": ["VASP calculated the vibrations at Γ from displacements in rev-vdW-DF2, for the relaxed crystal."], "values": {"lowest_optical_vibration_at_Γ_in_cm⁻¹": 212, "highest_vibration_at_Γ_without_the_longitudinal_shift_in_cm⁻¹": 212}, "structure": {"cell": {"a": 6.178}, "sites": [["Ga", "4a", 0, 0, 0], ["Sb", "4c", 0.25, 0.25, 0.25]], "relaxed_in": "rev-vdW-DF2", "starting_structure": "a calculated one from the Materials Project"}, "notes_on_the_results": {"notes": ["Optical vibrations at Γ in cm⁻¹: 212 (×3). Its kinetic energy is 64% Ga and 36% Sb.", "Each element's frequency in cm⁻¹, if one of its atoms moved in every primitive cell, all in step, with the other atoms held, as a root mean square over sites and directions: Ga 169 and Sb 128. The root mean square of all the frequencies at Γ, with the three acoustic ones as zero, is 150 cm⁻¹."]}, "run_times": {"this_calculation": ["VASP, rev-vdW-DF2 forces in one displaced cell for Γ phonons, 2 runs (2 atoms, 15×15×15 k-mesh): 2.3 to 2.5 min each on 16 vCPUs (AMD EPYC)."]}}